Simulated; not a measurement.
{"property": "hyperfine couplings of a paramagnetic defect, as ESR and ENDOR would see them", "host": "wurtzite AlN", "formula": "AlN", "defect": "Ge on a site of Al next to an interstitial N", "symbol": "Ge_Al–N_i", "charge": -1, "spin_S": "1/2", "method": "Every coupling is calculated by DFT, and not measured, in the plane-wave PAW program VASP 6.6.1 (a patched build), with the tensors as in Szász, Hornos, Marsman and Gali (Phys. Rev. B 88, 075202). Each is under its method's name: the screened hybrid HSE06; DD-PBE0, an unscreened hybrid with a share of 1/ε∞ = 0.236 of exact exchange (with ε∞ from r²SCAN in our DFT code); the meta-GGA r²SCAN; or the GGA PBEsol. With less exact exchange a trapped carrier tends to spread further. The cell has 160 sites, on r²SCAN's lattice from our DFT code, with the Γ point alone, a cutoff of 400 eV and the PAW files Al_GW, Ge_d_GW and N. The starting structure and the spin came from an earlier search over sites, shapes and spins, in r²SCAN and HSE06 in our DFT code. HSE06 relaxed it at that spin, aiming at forces under 0.05 eV/Å. Each method was then made self-consistent at that one structure and spin, from HSE06's orbitals. To show the one k-point's error, which is probably smaller in the hybrids, PBEsol was also run on a 2×2×2 Monkhorst–Pack mesh. The contact term includes VASP's perturbative term for the core's polarisation at N, which VASP finds with a GGA's potential in every method. It leaves out the frozen core's polarisation at Al and Ge. The calculation is scalar-relativistic, with no spin–orbit coupling, and so has no g shift and no orbital term. It has no vibrations either. Nuclear spins, moments and abundances are from EasySpin's table, after Stone (IAEA INDC(NDS)-0658 and 0650).", "lab_check": "For nuclei other than transition-metal guests' own, the method passed its check against 73 measured couplings of 45 centres: HSE06's median error in a coupling's size was 7%, with 65 within 30%. DD-PBE0's was 7%, r²SCAN's 10% and PBEsol's 19%. HSE06's median error in 16 measured quadrupole couplings' sizes was 8%, and 58 of 71 centres had the point group of their source's model. Signs weren't checked, and many of the measured values were read from abstracts or from others' tables. Another 8 measured centres have no finished calculation.", "known_error": "In tests in HSE06 on a few centres, the largest coupling of the atom with the most spin changed by up to 7% in a cell twice as large (5 centres, in SiC, AlN, Si₃N₄ and HfO₂), by up to 3% with a higher cutoff and finer grids (9 centres), and by under 1% when relaxed further (10). In the first two of those tests, weaker couplings changed by up to 11% and 6%. All of those were at the Γ point. For five more centres in smaller cells of InGaZnO₄, In₂O₃ and ZnO, three of them at a mean-value point, the higher cutoff and finer grids changed none by over 4%. In narrower gaps the spin reaches further, and the errors are larger: for Se⁺ in Si, in PBEsol, 512 sites on a mesh changed the nearest Si's coupling by about 20%, and a weaker one by over a factor of two. Each PAW file was tested on a few small radicals or free ions, against all-electron X2C in PySCF in the same functional, with the coupling's operator by our own code. Each isotope below has VASP's error in a for the worst test with s-like spin, and for the worst with pure p or d spin, whose a comes from polarisation alone, where there was such a test. Those errors are percentages of the all-electron HSE06 value, and a positive one lies on the side away from zero. With p or d spin, much of r²SCAN's and PBEsol's difference from HSE06 in a is this error in the core's treatment, so b and the atoms' spins compare the functionals more fairly. The field gradients weren't tested in that way. Quadrupole couplings of B, Zn, Ga, Ge and In may be somewhat off. Searching 61 defects again, with three times the random moves, found a lower state at 7 of their 183 stable charges (4%).", "definitions": "Couplings are for H = S·A·I, with the state's whole spin S, and include the sign of the isotope's magnetic moment. The isotropic part a is the contact term. The axial part b is half of the dipolar principal value of largest size, so an axial tensor has a + 2b along its axis and a − b across it. At g = 2, 28.0 MHz splits a line by 1 mT. Vzz is the electric field gradient's principal value of largest size, and η is |Vxx − Vyy|/|Vzz|. In the methods other than HSE06, b and Vzz are from the principal values whose axes lie nearest to HSE06's. An atom's spin is the net spin, in electrons, of all the space that is nearer to it than to any other atom, so a vacancy's is shared among its neighbours. The parts by angular momentum are those within its PAW sphere, which misses much of a diffuse orbital and can take in some of a neighbour's. Places are in Å from the defect's middle. They and the axes are in the Cartesian frame of the primitive cell below. A small v is a vacancy.", "notes": ["In the search this charge was never the lowest, at any Fermi level in the gap, so it would be seen only out of equilibrium, as after light or irradiation.", "The quadrupole coupling of Al may be somewhat too small, through its PAW file."], "structure_in_HSE06": {"in_words": "One N lies between the sites, with 1 N at 1.47 Å, 1 Ge at 1.79 Å and 3 Al at 2.02 to 2.18 Å. One Ge lies 0.57 Å from a 4-fold site of Al, with 4 N at 1.79 to 2.03 Å. Those two atoms are 1.79 Å apart.", "atoms_as_element_x_y_z_spin": ["N -0.78 -0.44 0.03 -0.01", "Ge 0.78 0.44 -0.03 0.32", "N -1.56 -0.93 -1.11 0.00", "N 2.01 -0.78 -0.95 0.13", "N 0.35 2.11 -0.95 0.13", "Al -1.17 -0.69 2.00 0.00", "N 0.48 0.26 1.96 0.14", "Al -2.78 0.17 -0.25 0.00", "Al -1.23 -2.55 -0.26 0.00"]}, "spin_on_all_atoms_by_element": {"HSE06": {"Al": 0.17, "Ge": 0.32, "N": 0.52}, "DD-PBE0": {"Al": 0.17, "Ge": 0.31, "N": 0.52}, "r²SCAN": {"Al": 0.16, "Ge": 0.31, "N": 0.53}, "PBEsol": {"Al": 0.19, "Ge": 0.29, "N": 0.52}, "PBEsol on the mesh": {"Al": 0.18, "Ge": 0.3, "N": 0.53}}, "isotopes": {"⁷³Ge": {"I": "9/2", "γ/2π_MHz/T": -1.49, "Q_barn": -0.19, "natural_abundance_percent": 7.73, "tests_on_radicals": {"with s-like spin": {"all_electron_a_in_HSE06_MHz": -209, "VASP's_error_percent": {"HSE06": -3, "r²SCAN": -4, "PBEsol": 0}}, "with pure p spin": {"all_electron_a_in_HSE06_MHz": -60.2, "VASP's_error_percent": {"HSE06": -12, "r²SCAN": -18, "PBEsol": 1}}, "VASP's_error_in_b_in_HSE06_percent": -1}}, "¹⁴N": {"I": "1", "γ/2π_MHz/T": 3.078, "Q_barn": 0.02044, "natural_abundance_percent": 99.632, "tests_on_radicals": {"with s-like spin": {"all_electron_a_in_HSE06_MHz": 127, "VASP's_error_percent": {"HSE06": 2, "r²SCAN": 13, "PBEsol": 5}}, "with pure p spin": {"all_electron_a_in_HSE06_MHz": 26.2, "VASP's_error_percent": {"HSE06": 6, "r²SCAN": 67, "PBEsol": 22}}, "VASP's_error_in_b_in_HSE06_percent": 3}}, "²⁷Al": {"I": "5/2", "γ/2π_MHz/T": 11.103, "Q_barn": 0.1466, "natural_abundance_percent": 100.0, "tests_on_radicals": {"with s-like spin": {"all_electron_a_in_HSE06_MHz": 640, "VASP's_error_percent": {"HSE06": -1, "r²SCAN": -5, "PBEsol": 0}}, "with pure p spin": {"all_electron_a_in_HSE06_MHz": -118, "VASP's_error_percent": {"HSE06": 4, "r²SCAN": 11, "PBEsol": -4}}, "VASP's_error_in_b_in_HSE06_percent": 0}}}, "about_the_shells": "No symmetry was imposed on the runs. The approximate point group has those of the crystal's operations that keep the nearby atoms within 0.07 Å (0.2 Å in a flexible network, if its bonds match), and the main spins and their couplings within 15%, in HSE06 or on a mesh if one was run. Spins and tensors are averaged over it, since the supercell and its k-point often have less symmetry than the defect. Where they split like nuclei by more than that, the group found is too low. A shell is the nuclei of one element that lie about as far from the defect's middle and whose principal values match within about 5% of the largest, by symmetry or by chance. Its values are their mean, and its place, neighbours and axis are those of one of them. Only the defect's own atoms, those with the most spin and the most strongly coupled are given, and none that lies nearly as close to the defect's image in the next cell. The values are for one frozen structure, whose spin can be gathered on fewer atoms than ESR finds. A real centre that hops or tunnels between like distortions shows their average, and one on another of the host's sites may differ.", "approximate_point_group": "Cs", "shells": [{"nucleus": "⁷³Ge", "count": 1, "role": "the defect's own and the one with the most spin in HSE06", "place_Å": "0.78 0.44 -0.03", "neighbours": "4 N at 1.79 to 2.03 Å", "spin_on_each_atom": {"HSE06": 0.317, "DD-PBE0": 0.314, "r²SCAN": 0.313, "PBEsol": 0.288, "PBEsol on the mesh": 0.298}, "spin_in_its_sphere_in_HSE06": {"s": 0.11, "p": 0.09, "d": 0.019}, "isotropic_a_MHz": {"HSE06": -401, "DD-PBE0": -400, "r²SCAN": -393, "PBEsol": -378, "PBEsol on the mesh": -394}, "axial_b_MHz": {"HSE06": -14.0, "DD-PBE0": -13.9, "r²SCAN": -13.9, "PBEsol": -11.4, "PBEsol on the mesh": -11.8}, "principal_values_in_HSE06_MHz": [-429, -388, -387], "axis_of_b_in_HSE06": "0.82 0.48 0.31", "quadrupole_coupling_eQVzz/h_MHz": {"HSE06": 78.7, "DD-PBE0": 78.5, "r²SCAN": 76.4, "PBEsol": 70.1, "PBEsol on the mesh": 71.6}, "η_in_HSE06": 0.15}, {"nucleus": "¹⁴N", "count": 1, "role": "the defect's own", "place_Å": "-0.78 -0.44 0.03", "from_the_nearest_atom_with_the_most_spin_Å": 1.79, "neighbours": "1 N at 1.47 Å, 1 Ge at 1.79 Å and 3 Al at 2.02 to 2.18 Å", "spin_on_each_atom": {"HSE06": -0.008, "DD-PBE0": -0.008, "r²SCAN": -0.01, "PBEsol": -0.005, "PBEsol on the mesh": -0.005}, "spin_in_its_sphere_in_HSE06": {"s": -0.002, "p": -0.006}, "isotropic_a_MHz": {"HSE06": -4.49, "DD-PBE0": -4.42, "r²SCAN": -5.27, "PBEsol": -2.91, "PBEsol on the mesh": -2.81}, "core's_part_of_a_in_HSE06_MHz": 0.39, "axial_b_MHz": {"HSE06": 0.3, "DD-PBE0": 0.29, "r²SCAN": 0.34, "PBEsol": 0.18, "PBEsol on the mesh": 0.18}, "principal_values_in_HSE06_MHz": [-4.97, -4.59, -3.89], "axis_of_b_in_HSE06": "0.47 0.27 0.84", "quadrupole_coupling_eQVzz/h_MHz": {"HSE06": 5.36, "DD-PBE0": 5.36, "r²SCAN": 5.4, "PBEsol": 5.07, "PBEsol on the mesh": 5.08}, "η_in_HSE06": 0.39}, {"nucleus": "¹⁴N", "count": 2, "place_Å": "0.35 2.11 -0.95", "from_the_nearest_atom_with_the_most_spin_Å": 1.96, "neighbours": "3 Al at 1.87 to 1.89 Å and 1 Ge at 1.96 Å", "spin_on_each_atom": {"HSE06": 0.127, "DD-PBE0": 0.127, "r²SCAN": 0.13, "PBEsol": 0.12, "PBEsol on the mesh": 0.123}, "spin_in_its_sphere_in_HSE06": {"s": 0.017, "p": 0.078}, "isotropic_a_MHz": {"HSE06": 51.2, "DD-PBE0": 51.2, "r²SCAN": 54.5, "PBEsol": 49.0, "PBEsol on the mesh": 46.0}, "core's_part_of_a_in_HSE06_MHz": -5.22, "axial_b_MHz": {"HSE06": 5.99, "DD-PBE0": 6.01, "r²SCAN": 6.14, "PBEsol": 5.43, "PBEsol on the mesh": 5.67}, "principal_values_in_HSE06_MHz": [63.2, 45.4, 45.1], "axis_of_b_in_HSE06": "-0.47 0.68 -0.57", "quadrupole_coupling_eQVzz/h_MHz": {"HSE06": 1.37, "DD-PBE0": 1.37, "r²SCAN": 1.38, "PBEsol": 1.39, "PBEsol on the mesh": 1.32}, "η_in_HSE06": 0.31}, {"nucleus": "¹⁴N", "count": 1, "place_Å": "0.48 0.26 1.96", "from_the_nearest_atom_with_the_most_spin_Å": 2.03, "neighbours": "3 Al at 1.83 to 1.91 Å and 1 Ge at 2.03 Å", "spin_on_each_atom": {"HSE06": 0.144, "DD-PBE0": 0.145, "r²SCAN": 0.146, "PBEsol": 0.136, "PBEsol on the mesh": 0.142}, "spin_in_its_sphere_in_HSE06": {"s": 0.015, "p": 0.094}, "isotropic_a_MHz": {"HSE06": 41.0, "DD-PBE0": 40.9, "r²SCAN": 44.3, "PBEsol": 38.5, "PBEsol on the mesh": 37.0}, "core's_part_of_a_in_HSE06_MHz": -6.69, "axial_b_MHz": {"HSE06": 7.22, "DD-PBE0": 7.24, "r²SCAN": 7.35, "PBEsol": 6.52, "PBEsol on the mesh": 6.91}, "principal_values_in_HSE06_MHz": [55.4, 33.8, 33.7], "axis_of_b_in_HSE06": "-0.32 -0.18 0.93", "quadrupole_coupling_eQVzz/h_MHz": {"HSE06": 1.63, "DD-PBE0": 1.62, "r²SCAN": 1.66, "PBEsol": 1.67, "PBEsol on the mesh": 1.57}, "η_in_HSE06": 0.65}, {"nucleus": "²⁷Al", "count": 2, "place_Å": "1.91 4.69 2.20", "from_the_nearest_atom_with_the_most_spin_Å": 4.94, "neighbours": "4 N at 1.87 to 1.89 Å", "spin_on_each_atom": {"HSE06": 0.004, "DD-PBE0": 0.004, "r²SCAN": 0.005, "PBEsol": 0.005, "PBEsol on the mesh": 0.004}, "spin_in_its_sphere_in_HSE06": {"s": 0.002, "p": 0.002}, "isotropic_a_MHz": {"HSE06": 15.0, "DD-PBE0": 15.1, "r²SCAN": 15.9, "PBEsol": 17.8, "PBEsol on the mesh": 14.4}, "axial_b_MHz": {"HSE06": 0.8, "DD-PBE0": 0.8, "r²SCAN": 0.82, "PBEsol": 0.72, "PBEsol on the mesh": 0.8}, "principal_values_in_HSE06_MHz": [16.6, 14.3, 14.2], "axis_of_b_in_HSE06": "-0.06 0.99 0.14", "quadrupole_coupling_eQVzz/h_MHz": {"HSE06": 2.2, "DD-PBE0": 2.21, "r²SCAN": 2.17, "PBEsol": 2.1, "PBEsol on the mesh": 2.11}, "η_in_HSE06": 0.39}, {"nucleus": "²⁷Al", "count": 2, "place_Å": "1.94 2.89 -0.27", "from_the_nearest_atom_with_the_most_spin_Å": 2.72, "neighbours": "4 N at 1.89 to 1.91 Å", "spin_on_each_atom": {"HSE06": 0.043, "DD-PBE0": 0.043, "r²SCAN": 0.039, "PBEsol": 0.04, "PBEsol on the mesh": 0.042}, "spin_in_its_sphere_in_HSE06": {"s": -0.001, "p": 0.002, "d": 0.006}, "isotropic_a_MHz": {"HSE06": -11.3, "DD-PBE0": -11.0, "r²SCAN": -12.9, "PBEsol": -5.26, "PBEsol on the mesh": -4.69}, "axial_b_MHz": {"HSE06": 2.68, "DD-PBE0": 2.69, "r²SCAN": 2.49, "PBEsol": 2.61, "PBEsol on the mesh": 2.73}, "principal_values_in_HSE06_MHz": [-14.1, -14.0, -5.98], "axis_of_b_in_HSE06": "0.07 0.94 -0.33", "quadrupole_coupling_eQVzz/h_MHz": {"HSE06": -1.71, "DD-PBE0": -1.71, "r²SCAN": -1.68, "PBEsol": -1.67, "PBEsol on the mesh": -1.63}, "η_in_HSE06": 0.78}, {"nucleus": "¹⁴N", "count": 1, "place_Å": "3.48 1.99 -0.90", "from_the_nearest_atom_with_the_most_spin_Å": 3.24, "neighbours": "4 Al at 1.87 to 1.90 Å", "spin_on_each_atom": {"HSE06": 0.028, "DD-PBE0": 0.028, "r²SCAN": 0.029, "PBEsol": 0.027, "PBEsol on the mesh": 0.028}, "spin_in_its_sphere_in_HSE06": {"s": 0.003, "p": 0.012}, "isotropic_a_MHz": {"HSE06": 9.7, "DD-PBE0": 9.72, "r²SCAN": 10.9, "PBEsol": 9.32, "PBEsol on the mesh": 7.28}, "core's_part_of_a_in_HSE06_MHz": -0.79, "axial_b_MHz": {"HSE06": 1.13, "DD-PBE0": 1.13, "r²SCAN": 1.22, "PBEsol": 1.0, "PBEsol on the mesh": 1.14}, "principal_values_in_HSE06_MHz": [12.0, 8.59, 8.54], "axis_of_b_in_HSE06": "0.75 0.43 -0.51", "quadrupole_coupling_eQVzz/h_MHz": {"HSE06": -0.17, "DD-PBE0": -0.17, "r²SCAN": -0.17, "PBEsol": -0.14, "PBEsol on the mesh": -0.14}, "η_in_HSE06": 0.18}, {"nucleus": "²⁷Al", "count": 2, "place_Å": "0.34 1.98 -2.81", "from_the_nearest_atom_with_the_most_spin_Å": 3.21, "neighbours": "4 N at 1.87 to 1.89 Å", "spin_on_each_atom": {"HSE06": 0.01, "DD-PBE0": 0.01, "r²SCAN": 0.009, "PBEsol": 0.011, "PBEsol on the mesh": 0.011}, "spin_in_its_sphere_in_HSE06": {"s": 0.001, "p": 0.002, "d": 0.002}, "isotropic_a_MHz": {"PBEsol": 11.9, "PBEsol on the mesh": 8.28}, "axial_b_MHz": {"HSE06": 1.34, "DD-PBE0": 1.34, "r²SCAN": 1.37, "PBEsol": 1.34, "PBEsol on the mesh": 1.4}, "principal_values_in_HSE06_MHz": [10.9, 7.08, 6.65], "axis_of_b_in_HSE06": "-0.24 0.51 0.83", "quadrupole_coupling_eQVzz/h_MHz": {"HSE06": 1.72, "DD-PBE0": 1.72, "r²SCAN": 1.69, "PBEsol": 1.72, "PBEsol on the mesh": 1.67}, "η_in_HSE06": 0.18}], "agreement_between_methods": {"about": "Each is against HSE06. The overlap is 1 − Σ|s − s′|/Σ(|s| + |s′|) over all atoms, and is 1 where their spins are the same. The counts and the mean are over the shells above that have a principal value of 5 MHz or more in HSE06, and the mean is of the changes' sizes, in the principal value whose axis lies nearest to that of HSE06's largest. DD-PBE0 has nearly HSE06's share of exact exchange in this host, so their agreement is little test.", "DD-PBE0": {"overlap_of_the_atoms'_spins": 1.0, "shells_with_the_same_sign_of_a": "7 of 7", "same_strongest_shell": true, "mean_change_in_the_largest_principal_value_percent": 1}, "r²SCAN": {"overlap_of_the_atoms'_spins": 0.98, "shells_with_the_same_sign_of_a": "7 of 7", "same_strongest_shell": true, "mean_change_in_the_largest_principal_value_percent": 7}, "PBEsol": {"overlap_of_the_atoms'_spins": 0.94, "shells_with_the_same_sign_of_a": "7 of 7", "same_strongest_shell": true, "mean_change_in_the_largest_principal_value_percent": 17}}, "host_crystal": {"space_group": "P6_3mc", "primitive_cell_Å": ["3.1071 0.0000 0.0000", "-1.5536 2.6908 0.0000", "0.0000 0.0000 4.9789"], "supercell_matrix": [[-4, 0, 0], [1, -2, 2], [2, 5, 0]], "nearest_image_Å": 12.4}, "run_times": ["a rough start in PBEsol or PBEsol+U, an HSE06 relaxation, and the couplings in HSE06 and then in the three other methods, and in PBEsol on a mesh, in VASP (161 atoms): 4,149 s on 16 vCPUs (AMD EPYC)."]}